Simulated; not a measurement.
{"formula": "Y2NiRu", "space_group": "P4/mmm", "property": "magnetic ground state among collinear orders", "method": {"name": "r²SCAN", "program": "dft", "known_error": "On metals of V to Ni other than oxides and halides in our tests, it told rightly whether a magnet has a net moment or is an antiferromagnet in 82 of 96, made strong magnets' net moments 14% too large on average, and gave moments to 13 of 22 that have no magnetic order. Its competing phases and elements may have used any of our builds. Put on one zero, their energies agreed within 0.13 meV per atom in nine of ten, but about one magnetic run in fifty ended in another state."}, "notes": ["The moments are spins alone, and a site's is that within a sphere whose radius is about 0.4 of its atom's shortest bond.", "Plain r²SCAN's moments in the antiferromagnetic metals that we tested were about right where the measured ones are large, but 1 to 2 μB too high where those are about 2 μB or less. Plain r²SCAN also gives moments, small or large, to many metals that have no magnetic order."], "caution": "Some of these results are doubtful; see the notes after them.", "structure": {"cell": {"a": 4.776, "c": 3.412}, "sites": [["Y", "2e", 0, 0.5, 0.5], ["Ni", "1a", 0, 0, 0], ["Ru", "1c", 0.5, 0.5, 0]], "relaxed_in": "r²SCAN", "starting_structure": "a calculated one from the Open Quantum Materials Database"}, "values": {"magnetic_order": "antiferromagnetic", "kind_of_order_is_decided_in_this_method": true, "net_moment_μB_per_formula_unit": 0.0, "site_moments_μB": {"Ni": [0.43, -0.43], "Ru": [0.25, -0.25]}, "list_of_orders": [{"order": "the ground state's order (spins opposed in all of the Ni–Ni pairs at 3.40 Å, all of the Ru–Ru pairs at 3.40 Å and none of the Ni–Ni pairs at 4.78 Å)", "energy_meV_per_magnetic_atom": -5.5}, {"order": "spins opposed in none of the Ni–Ni pairs at 3.40 Å and all at 4.78 Å (no moment on Ru)", "energy_meV_per_magnetic_atom": -2.1}, {"order": "parallel spins (0.3 μB on Ni and 0.1 μB on Ru)", "energy_meV_per_magnetic_atom": 0}]}, "ground_state": {"method": "r²SCAN", "program": "dft", "energy_above_hull_meV_per_atom": 19}, "notes_on_the_results": {"notes": ["By their coarse meshes of k-points, the list's energies can be several meV off.", "The crystal lies 19 meV per atom above another structure of this formula, one from OQMD in space group P4/mmm too but with its atoms arranged differently.", "Spins are parallel out to 3.38 Å, and opposed in all of the Ni–Ni pairs at 3.41 Å and in all of the Ru–Ru pairs at 3.41 Å. The spins form alternating (001) layers, 3.4 Å apart. DFT often gives a metal weak moments that the real one lacks, so this one's may not be real.", "This is the lowest state found from eight collinear starts. The list's distances and energies, per Ni or Ru atom, are from rougher runs with fewer k-points, on the structure relaxed from parallel spins. With the two compared states relaxed and with the full k-points, this state lies 6.7 meV per Ni or Ru atom below parallel spins. The list leaves out further states, from +2.1 up."]}}